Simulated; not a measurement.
{"formula": "ScTa4Fe5", "space_group": "P4/mmm", "property": "magnetic ground state among collinear orders", "method": {"name": "r²SCAN", "program": "dft", "known_error": "On metals of V to Ni other than oxides and halides in our tests, it told rightly whether a magnet has a net moment or is an antiferromagnet in 82 of 96, made strong magnets' net moments 14% too large on average, and gave moments to 13 of 22 that have no magnetic order. Its competing phases and elements may have used any of our builds. Put on one zero, their energies agreed within 0.13 meV per atom in nine of ten, but about one magnetic run in fifty ended in another state."}, "notes": ["The moments are spins alone, and a site's is that within a sphere whose radius is about 0.4 of its atom's shortest bond.", "A label such as Fe1 counts that element's sites, in the structure's order.", "The values with spin–orbit coupling rest on a further run, with no atom moved and the spins started along c. All the others leave it out.", "r²SCAN puts the magnetic metals Cr, Fe and Co too low in energy beside many of their compounds, so one that has been made can seem unstable, most of all where that element is among its competing phases.", "Plain r²SCAN's moments in the antiferromagnetic metals that we tested were about right where the measured ones are large, but 1 to 2 μB too high where those are about 2 μB or less. Plain r²SCAN also gives moments, small or large, to many metals that have no magnetic order."], "caution": "Some of these results are doubtful; see the notes after them.", "structure": {"cell": {"a": 3.053, "c": 15.612}, "sites": [["Sc", "1a", 0, 0, 0], ["Ta", "2g", 0, 0, 0.2017], ["Ta", "2g", 0, 0, 0.4011], ["Fe", "1d", 0.5, 0.5, 0.5], ["Fe", "2h", 0.5, 0.5, 0.1131], ["Fe", "2h", 0.5, 0.5, 0.3038]], "relaxed_in": "r²SCAN", "starting_structure": "a calculated one from the Alexandria database"}, "values": {"magnetic_order": "antiferromagnetic", "kind_of_order_is_decided_in_this_method": true, "net_moment_μB_per_formula_unit": 0.0, "site_moments_μB": {"Fe1": [1.66, -1.66], "Fe2": [1.38, -1.38], "Fe3": [1.54, -1.54]}, "with_spin_orbit": {"sizes_of_spin_moments_μB": {"Fe": {"from": 1.38, "to": 1.67}}}, "without_it_on_the_same_k_points": {"sizes_of_spin_moments_μB": {"Fe": {"from": 1.38, "to": 1.67}}}, "list_of_orders": [{"order": "the ground state's order (spins opposed in none of the Fe2–Fe3 pairs at 2.96 Å, none of the Fe1–Fe3 pairs at 3.05 Å and half of the Fe1–Fe1 pairs at 3.06 Å)", "energy_meV_per_magnetic_atom": -4.8}, {"order": "spins opposed in all of the Fe2–Fe3 pairs at 2.96 Å, none of the Fe1–Fe3 pairs at 3.05 Å and none of the Fe1–Fe1 pairs at 3.06 Å", "energy_meV_per_magnetic_atom": -2.2}, {"order": "parallel spins", "energy_meV_per_magnetic_atom": 0}]}, "ground_state": {"method": "r²SCAN", "program": "dft", "energy_above_hull_meV_per_atom": 68}, "notes_on_the_results": {"notes": ["By their coarse meshes of k-points, the list's energies can be several meV off.", "Spins are parallel out to 2.98 Å, and opposed in half of the Fe1–Fe1 pairs at 3.05 Å and in half of the Fe2–Fe2 pairs at 3.05 Å. The spins form alternating (100) layers, 3.1 Å apart.", "This is the lowest state found from 37 collinear starts. The list's distances and energies, per Fe, are from rougher runs with fewer k-points, on the structure relaxed from parallel spins. With the two compared states relaxed and with the full k-points, this state lies 9.9 meV per Fe below parallel spins. The list leaves out further states, from +3.2 up.", "In its magnetic order, a distortion strains the crystal by up to 1.1%, which is averaged out in the structure that is given."]}}